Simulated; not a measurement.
{"formula": "MgZnSe2", "space_group": "P-4m2", "property": "a dopant's or impurity's charge states, levels and formation energy", "of": {"defect": "Ge on Se's site"}, "series": ["Guests on Se's site in MgZnSe2 (P-4m2)", "Ge on Se's site in different crystals"], "results": {"r²SCAN+rVV10": {"method": {"name": "r²SCAN+rVV10 supercell at one k-point, searched from several starting structures in PBEsol, with more supplied afterwards, corrected for its size, and set against HSE06's band edges, with the energies of the states that are stable or nearly so from a larger supercell of 96 atoms", "program": "VASP 6.6.1 for the supercells and the alignment of the band edges, and our DFT code for the host's permittivities, gap in HSE06 and competing phases, with our own scripts for the search, the relaxations and the size correction", "known_error": "As it's run here, against 16 measured levels of s and p elements on a site (12 in Si or Ge), this method was 0.09 eV off on average, or 7% of the gap (34% at worst), where guessing mid-gap is 31% off. That passed our mark. It gave no value for 2 more. The tests of the method as it's run here weren't blind: the calculation, and our rules for which values count, were refined after results on those cases had been seen, though nothing was fitted to them. Formation energies were checked only for 8 interstitial 3d metals in Si, and were 0.43 eV (16%) from measured ones on average, and mostly too low.", "formation_energies": "They are VASP's, all shifted by under 0.01 eV, which is our DFT code's difference from it on single points at a charge of 0, each with its own elements. That is because VASP's PAW files here are lighter."}, "values": {"host_band_gap_in_HSE06_eV": 2.94, "stable_charges": [4, 1, 0, -1], "further_charges_may_be_stable": true, "transition_levels": [{"charges": "+4/+1", "above_valence_band_eV": 0.68, "below_conduction_band_eV": 2.26}, {"charges": "+1/0", "above_valence_band_eV": 0.92, "below_conduction_band_eV": 2.02}, {"charges": "0/-1", "above_valence_band_eV": 1.87, "below_conduction_band_eV": 1.07}], "formation_energy_with_fermi_level_at_valence_band_top_eV": {"+4": -0.34, "+3": 0.51, "+2": 1.05, "+1": 1.7, "0": 2.62, "-1": 4.49, "-2": 7.46}, "formation_energy_with_fermi_level_in_mid_gap_eV": 2.62, "growth_for_these_energies": {"favours_the_defect": "most", "chemical_potentials_from_elements_at_0_K_eV": {"Ge": 0.0, "Se": -1.66}, "in_equilibrium_with": ["the phases into which the crystal would decompose, in its place", "elemental Ge", "elemental Zn", "solid ZnSe from the Materials Project"]}, "unpaired_electrons": {"+4": 0, "+1": null, "0": null, "-1": 1}, "capture_of_a_carrier": {"charge_before": -1, "captures": "hole", "zero_phonon_line_eV": 1.87, "relaxation_energy_eV": 0.5, "mean_phonon_energy_meV": 25, "huang_rhys_factor": 19.8, "classical_barrier_to_nonradiative_capture_eV": 0.96, "emission_peak_if_radiative_eV": 1.38, "emission_width_at_300_K_eV": 0.39}}, "bader_charges": {"method": "Bader's partition of r²SCAN+rVV10's density in our DFT code, on VASP's structures and spins, in units of e. They are usually much smaller than formal charges.", "by_the_cell's_charge": {"+4": {"guest": 0.71, "atom_that_it_replaces": -1.25, "nearest_neighbours": [{"element": "Mg", "count": 1, "mean_charge": 1.68, "in_the_perfect_crystal": 1.65}, {"element": "Se", "count": 3, "mean_charge": -1.04, "in_the_perfect_crystal": -1.25}]}, "+1": {"guest": -0.58, "atom_that_it_replaces": -1.25, "nearest_neighbours": [{"element": "Mg", "count": 2, "mean_charge": 1.62, "in_the_perfect_crystal": 1.65}, {"element": "Zn", "count": 2, "mean_charge": 0.73, "in_the_perfect_crystal": 0.85}]}, "0": {"guest": -0.84, "atom_that_it_replaces": -1.25, "nearest_neighbours": [{"element": "Mg", "count": 2, "mean_charge": 1.61, "in_the_perfect_crystal": 1.65}, {"element": "Zn", "count": 2, "mean_charge": 0.67, "in_the_perfect_crystal": 0.85}]}, "−1": {"guest": -1.19, "atom_that_it_replaces": -1.25, "nearest_neighbours": [{"element": "Mg", "count": 2, "mean_charge": 1.6, "in_the_perfect_crystal": 1.65}, {"element": "Zn", "count": 2, "mean_charge": 0.61, "in_the_perfect_crystal": 0.85}]}}}, "second_code": {"method": "Our DFT code repeated the stable states in r²SCAN+rVV10 as single points on VASP's structures and spins, with its own PAW files and its own energies of the elements. It then searched each for a lower electronic state, with the spin free and the atoms held. The structures, the band edges, any change in a larger supercell and any hydrogen-like estimate are taken from the first calculation, so those aren't checked.", "levels_above_valence_band": {"(+4/+1)": {"VASP_eV": 0.68, "dft_eV": 0.7, "difference_as_percent_of_the_gap": 0.7}, "(+1/0)": {"VASP_eV": 0.92, "dft_eV": 0.93, "difference_as_percent_of_the_gap": 0.2}, "(0/−1)": {"VASP_eV": 1.87, "dft_eV": 1.88, "difference_as_percent_of_the_gap": 0.1}}, "formation_energy_from_the_elements_in_mid_gap": {"VASP_eV": 4.27, "dft_eV": 4.28, "difference_as_percent": 0.1}, "search_by_charge": {"+4": "It found no state more than 0.05 eV lower.", "+1": "It found no state more than 0.05 eV lower.", "0": "It found no state more than 0.05 eV lower.", "−1": "It found no state more than 0.05 eV lower."}}}, "HSE06": {"method": {"name": "HSE06 supercell at one k-point, with the atoms relaxed from where r²SCAN+rVV10 left them after a search in PBEsol, and from the structures that were supplied afterwards, and corrected for its size, with r²SCAN+rVV10's changes of energy in a larger supercell of 96 atoms", "program": "Our DFT code, after the semilocal runs in VASP 6.6.1, with our own scripts for the search, the relaxations and the size correction", "known_error": "As it's run here, against 18 measured levels of s and p elements on a site (13 in Si or Ge), this method was 0.08 eV off on average, or 9% of the gap (36% at worst), and mostly too high, where guessing mid-gap is 32% off. That passed our mark. The tests of the method as it's run here weren't blind: the calculation, and our rules for which values count, were refined after results on those cases had been seen, though nothing was fitted to them."}, "values": {"host_band_gap_eV": 2.94, "stable_charges": [4, 2, 1, 0, -1], "further_charges_may_be_stable": true, "transition_levels": [{"charges": "+4/+2", "above_valence_band_eV": 0.82, "below_conduction_band_eV": 2.12}, {"charges": "+2/+1", "above_valence_band_eV": 0.85, "below_conduction_band_eV": 2.09}, {"charges": "+1/0", "above_valence_band_eV": 1.03, "below_conduction_band_eV": 1.92}, {"charges": "0/-1", "above_valence_band_eV": 1.91, "below_conduction_band_eV": 1.03}], "capture_of_a_carrier": {"charge_before": -1, "captures": "hole", "zero_phonon_line_eV": 1.91, "relaxation_energy_eV": 0.54, "mean_phonon_energy_meV": 26, "huang_rhys_factor": 21.0, "classical_barrier_to_nonradiative_capture_eV": 0.86, "emission_peak_if_radiative_eV": 1.37, "emission_width_at_300_K_eV": 0.41}}}, "DD-RSH-CAM": {"method": {"name": "DD-RSH-CAM supercell at one k-point, with the atoms relaxed from where r²SCAN+rVV10 left them after a search in PBEsol, and from the structures that were supplied afterwards, and corrected for its size, with r²SCAN+rVV10's changes of energy in a larger supercell of 96 atoms", "program": "Our DFT code, after the semilocal runs in VASP 6.6.1, with our own scripts for the search, the relaxations and the size correction", "known_error": "As it's run here, against 16 measured levels of s and p elements on a site (13 in Si or Ge), this method was 0.10 eV off on average, or 10% of the gap (42% at worst), and mostly too high, where guessing mid-gap is 31% off. That passed our mark. It gave no value for 2 more. The tests of the method as it's run here weren't blind: the calculation, and our rules for which values count, were refined after results on those cases had been seen, though nothing was fitted to them."}, "values": {"host_band_gap_eV": 3.75, "stable_charges": [4, 1, 0, -1, -2], "further_charges_may_be_stable": true, "transition_levels": [{"charges": "+4/+1", "above_valence_band_eV": 1.25, "below_conduction_band_eV": 2.5}, {"charges": "+1/0", "above_valence_band_eV": 1.5, "below_conduction_band_eV": 2.25}, {"charges": "0/-1", "above_valence_band_eV": 2.39, "below_conduction_band_eV": 1.36}, {"charges": "-1/-2", "above_valence_band_eV": 3.45, "below_conduction_band_eV": 0.3}], "capture_of_a_carrier": {"charge_before": 1, "captures": "electron", "zero_phonon_line_eV": 2.25, "relaxation_energy_eV": 0.64, "mean_phonon_energy_meV": 22, "huang_rhys_factor": 29.0, "classical_barrier_to_nonradiative_capture_eV": 1.02, "emission_peak_if_radiative_eV": 1.61, "emission_width_at_300_K_eV": 0.44}}}}, "agreement": "The functionals r²SCAN+rVV10, HSE06 and DD-RSH-CAM agree that this defect can turn positive (a donor level) or negative (an acceptor level), but not on its charges: in r²SCAN+rVV10 it is stable at a charge of +4, +1, 0 and −1; in HSE06 at +4, +2, +1, 0 and −1; in DD-RSH-CAM at +4, +1, 0, −1 and −2. A level counts here however deep it is, and needn't dope the crystal. Further charges may be stable in each. Of the levels that can be compared, (+4/+1) differs most: r²SCAN+rVV10 and DD-RSH-CAM put it 23% and 33% of the way up their gaps, and differ by 10% of the gap. These results aren't independent: they share the structures that were supplied, the hybrids otherwise start from r²SCAN+rVV10's structures and spins, or from each other's, and try no other charge, and r²SCAN+rVV10 takes HSE06's band edges.", "formation_energy_from_the_elements_in_mid_gap": {"about": "The guest comes from its element at 0 K, and any atom that it replaces returns to its own, so no compound limits their chemical potentials. The Fermi level is in the middle of HSE06's gap, and each method has its own lowest charge there. The elements have r²SCAN's structures and magnetic orders in each method, but for weak moments and moves worth under 0.05 eV, and any change that r²SCAN found in a larger supercell is added in each. Unless it's noted otherwise, the r²SCAN and rev-vdW-DF2 values are VASP's, shifted by our DFT code's difference from it on single points in r²SCAN. The HSE06 value comes from the same code and supercells as its levels, with no dispersion forces. The rev-vdW-DF2 value comes from single points in VASP on r²SCAN's structures and spins, at each charge within 0.5 eV of the lowest in r²SCAN. HSE06's and rev-vdW-DF2's formation energies haven't been checked against measurements.", "r²SCAN+rVV10": {"program": "VASP, shifted towards our DFT code", "charge": 0, "energy_eV": 4.28}, "HSE06": {"program": "our DFT code", "charge": 0, "energy_eV": 4.41, "by_charge_with_fermi_level_at_valence_band_top_eV": {"+4": 0.89, "+2": 2.53, "+1": 3.38, "0": 4.41, "−1": 6.32}}, "rev-vdW-DF2": {"program": "VASP, shifted towards our DFT code", "charge": 0, "energy_eV": 3.98}, "agreement": {"on_the_sign": "they agree", "spread_eV": 0.43, "spread_as_percent_of_the_mean_size": 10}}, "explaining_quantities": {"about": "These are for the first supercell, and the charges that came out stable, except those whose energy is only an estimate. Each functional relaxes from the last one's structure, and stops once it's predicted to gain under 8 meV more (16 in r²SCAN, after its first step), so distances may be a few hundredths of an Å off its own minimum, or still the last one's. One k-point can split bonds that should be equal, by as much as 6% for a soft centre in a narrow gap, and so a splitting of that size doesn't show a real distortion. A guest's move off its site may be false too. Orbitals are Kohn–Sham ones at the supercell's one k-point, which misses the band edges, and count from that functional's own valence-band top with no correction for the cell's charge, so they aren't transition levels. The nearest atoms needn't all be bonded.", "host_band_edges_on_r²SCAN+rVV10's_structure_with_the_mean_potentials_aligned": {"r²SCAN+rVV10": {"valence_band_top_eV": 0.0, "conduction_band_bottom_eV": 2.42}, "HSE06": {"valence_band_top_eV": -0.35, "conduction_band_bottom_eV": 2.6}}, "host_static_permittivity_in_r²SCAN_principal_values": [7.8, 8.1, 8.1], "r²SCAN+rVV10": {"moments_and_shares": "within VASP's atomic spheres", "nearest_atoms_of_the_replaced_atom_Å": {"Zn": [2.46, 2.47], "Mg": [2.55, 2.55]}, "by_charge": {"+4": {"nearest_atoms_Å": {"Se": [2.59, 2.59, 2.6], "Mg": [3.04]}, "guest_off_its_site_Å": 2.04, "largest_move_of_a_host_atom_Å": 2.53, "the_cell's_moment_μB": 0, "highest_filled_orbital": {"eV": -0.23, "percent_on_the_guest": 0}, "lowest_empty_orbital": {"eV": 2.58, "percent_on_the_guest": 40}}, "+1": {"is_settled": false, "no_atom_moved_in_this_functional": true, "nearest_atoms_Å": {"Zn": [2.61, 2.61], "Mg": [2.81, 2.81]}, "guest_off_its_site_Å": 0.18, "largest_move_of_a_host_atom_Å": 0.25, "the_cell's_moment_μB": 3, "moment_on_the_guest_μB": 0.85, "highest_filled_orbital": {"eV": 0.22, "percent_on_the_guest": 42}, "lowest_empty_orbital": {"eV": 1.1, "percent_on_the_guest": 39}}, "0": {"is_settled": false, "no_atom_moved_in_this_functional": true, "nearest_atoms_Å": {"Zn": [2.41, 2.42], "Mg": [2.73, 2.73]}, "guest_off_its_site_Å": 0.19, "largest_move_of_a_host_atom_Å": 0.18, "the_cell's_moment_μB": 2, "moment_on_the_guest_μB": 0.57, "highest_filled_orbital": {"eV": 0.59, "percent_on_the_guest": 32}, "lowest_empty_orbital": {"eV": 1.55, "percent_on_the_guest": 45}}, "-1": {"no_atom_moved_in_this_functional": true, "nearest_atoms_Å": {"Zn": [2.36, 2.36], "Mg": [2.58, 2.58]}, "guest_off_its_site_Å": 0.12, "largest_move_of_a_host_atom_Å": 0.21, "the_cell's_moment_μB": 1, "moment_on_the_guest_μB": 0.31, "highest_filled_orbital": {"eV": 1.07, "percent_on_the_guest": 50}, "lowest_empty_orbital": {"eV": 2.4, "percent_on_the_guest": 54}}}}, "HSE06": {"moments_and_shares": "Hirshfeld's and Voronoi's, in our DFT code", "nearest_atoms_of_the_replaced_atom_Å": {"Zn": [2.47, 2.47], "Mg": [2.54, 2.54]}, "by_charge": {"+4": {"nearest_atoms_Å": {"Se": [2.57, 2.57, 2.57], "Mg": [3.0]}, "guest_off_its_site_Å": 2.08, "largest_move_of_a_host_atom_Å": 2.53, "the_cell's_moment_μB": 0, "highest_filled_orbital": {"eV": -0.26, "percent_on_the_guest": 0}, "lowest_empty_orbital": {"eV": 3.26, "percent_on_the_guest": 28}}, "+2": {"nearest_atoms_Å": {"Zn": [2.39, 2.75], "Se": [2.55, 2.56]}, "guest_off_its_site_Å": 1.75, "largest_move_of_a_host_atom_Å": 1.34, "the_cell's_moment_μB": 0, "highest_filled_orbital": {"eV": 0.22, "percent_on_the_guest": 23}, "lowest_empty_orbital": {"eV": 2.76, "percent_on_the_guest": 18}}, "+1": {"nearest_atoms_Å": {"Zn": [2.66, 2.66], "Mg": [2.83, 2.84]}, "guest_off_its_site_Å": 0.16, "largest_move_of_a_host_atom_Å": 0.28, "the_cell's_moment_μB": 3, "moment_on_the_guest_μB": 1.61, "highest_filled_orbital": {"eV": 0.28, "percent_on_the_guest": 43}, "lowest_empty_orbital": {"eV": 1.85, "percent_on_the_guest": 41}}, "0": {"nearest_atoms_Å": {"Zn": [2.42, 2.44], "Mg": [2.75, 2.75]}, "guest_off_its_site_Å": 0.2, "largest_move_of_a_host_atom_Å": 0.18, "the_cell's_moment_μB": 2, "moment_on_the_guest_μB": 1.06, "highest_filled_orbital": {"eV": 0.78, "percent_on_the_guest": 34}, "lowest_empty_orbital": {"eV": 2.19, "percent_on_the_guest": 41}}, "-1": {"no_atom_moved_in_this_functional": true, "nearest_atoms_Å": {"Zn": [2.36, 2.37], "Mg": [2.58, 2.58]}, "guest_off_its_site_Å": 0.12, "largest_move_of_a_host_atom_Å": 0.21, "the_cell's_moment_μB": 1, "moment_on_the_guest_μB": 0.55, "highest_filled_orbital": {"eV": 1.18, "percent_on_the_guest": 45}, "lowest_empty_orbital": {"eV": 2.95, "percent_on_the_guest": 44}}}}, "DD-RSH-CAM": {"moments_and_shares": "Hirshfeld's and Voronoi's, in our DFT code", "nearest_atoms_of_the_replaced_atom_Å": {"Zn": [2.48, 2.48], "Mg": [2.54, 2.54]}, "by_charge": {"+4": {"nearest_atoms_Å": {"Se": [2.56, 2.56, 2.56], "Mg": [3.0]}, "guest_off_its_site_Å": 2.07, "largest_move_of_a_host_atom_Å": 2.53, "the_cell's_moment_μB": 0, "highest_filled_orbital": {"eV": -0.26, "percent_on_the_guest": 1}, "lowest_empty_orbital": {"eV": 3.96, "percent_on_the_guest": 27}}, "+1": {"nearest_atoms_Å": {"Zn": [2.69, 2.69], "Mg": [2.84, 2.84]}, "guest_off_its_site_Å": 0.15, "largest_move_of_a_host_atom_Å": 0.3, "the_cell's_moment_μB": 3, "moment_on_the_guest_μB": 1.66, "highest_filled_orbital": {"eV": 0.33, "percent_on_the_guest": 44}, "lowest_empty_orbital": {"eV": 2.59, "percent_on_the_guest": 43}}, "0": {"nearest_atoms_Å": {"Zn": [2.45, 2.47], "Mg": [2.75, 2.75]}, "guest_off_its_site_Å": 0.2, "largest_move_of_a_host_atom_Å": 0.19, "the_cell's_moment_μB": 2, "moment_on_the_guest_μB": 1.09, "highest_filled_orbital": {"eV": 0.99, "percent_on_the_guest": 37}, "lowest_empty_orbital": {"eV": 2.93, "percent_on_the_guest": 42}}, "-1": {"nearest_atoms_Å": {"Zn": [2.39, 2.39], "Mg": [2.59, 2.59]}, "guest_off_its_site_Å": 0.13, "largest_move_of_a_host_atom_Å": 0.2, "the_cell's_moment_μB": 1, "moment_on_the_guest_μB": 0.56, "highest_filled_orbital": {"eV": 1.4, "percent_on_the_guest": 39}, "lowest_empty_orbital": {"eV": 3.67, "percent_on_the_guest": 44}}, "-2": {"nearest_atoms_Å": {"Zn": [2.35, 2.35], "Mg": [2.47, 2.47]}, "guest_off_its_site_Å": 0.11, "largest_move_of_a_host_atom_Å": 0.2, "the_cell's_moment_μB": 0, "highest_filled_orbital": {"eV": 2.24, "percent_on_the_guest": 43}, "lowest_empty_orbital": {"eV": 4.96, "percent_on_the_guest": 1}}}}}, "structure": {"host": {"relaxed_in": "r²SCAN+rVV10", "relaxed_by": "our DFT code", "cell": {"a": 4.081, "c": 5.816}, "sites": [["Mg", "1a", 0, 0, 0], ["Zn", "1c", 0.5, 0.5, 0.5], ["Se", "2g", 0, 0.5, 0.2628]], "starting_structure": "an ordered model of a disordered alloy, made by putting other elements into a structure from the Materials Project or the Crystallography Open Database and relaxing it with the learned potential PET-OMat"}, "defect_in_r²SCAN+rVV10": {"supercell_vectors_Å": [[-4.081, -8.161, -5.816], [4.081, -8.161, 5.816], [-8.161, 4.081, 5.816]], "the_16_nearest_atoms_from_the_guest_by_charge_Å": {"+4": [["Se", -1.89, 0.56, -1.68], ["Se", 0.0, 2.34, 1.11], ["Se", 1.9, 0.5, -1.69], ["Mg", 0.04, 2.5, -1.73], ["Mg", -0.04, -3.87, -0.6], ["Zn", -1.96, -1.54, -3.11], ["Zn", 2.01, -1.6, -3.17], ["Mg", -4.08, 0.53, -0.19], ["Zn", 2.08, 2.47, 2.56], ["Mg", 4.1, 0.5, -0.24], ["Zn", -2.1, 2.49, 2.62], ["Zn", -2.54, -1.58, 2.96], ["Zn", 2.58, -1.57, 3.02], ["Se", -2.0, 0.47, 4.02], ["Se", 2.02, 0.49, 4.03], ["Se", 2.12, -3.61, -1.78]], "+1, not settled": [["Zn", 2.24, 0.0, 1.34], ["Zn", -2.25, 0.0, 1.32], ["Mg", 0.0, -2.15, -1.81], ["Mg", -0.01, 2.14, -1.82], ["Se", 2.03, 2.06, 2.6], ["Se", -2.05, -2.06, 2.59], ["Se", 2.03, -2.07, 2.6], ["Se", -2.05, 2.06, 2.59], ["Se", -0.01, 4.06, -0.17], ["Se", -0.01, -4.07, -0.17], ["Se", 4.12, 0.0, -0.19], ["Se", -4.12, 0.0, -0.21], ["Se", 2.06, 2.02, -3.25], ["Se", 2.06, -2.04, -3.24], ["Se", -2.07, 2.03, -3.26], ["Se", -2.07, -2.04, -3.25]], "0, not settled": [["Zn", 2.13, 0.0, 1.13], ["Zn", -2.18, -0.01, 1.06], ["Mg", -0.05, -2.09, -1.76], ["Mg", -0.04, 2.08, -1.76], ["Se", -2.07, -2.03, 2.55], ["Se", -2.09, 2.01, 2.55], ["Se", 2.05, 2.03, 2.6], ["Se", 2.07, -2.04, 2.59], ["Se", -0.04, 4.05, -0.16], ["Se", 0.0, -4.07, -0.16], ["Se", 4.18, -0.01, -0.2], ["Se", -4.25, -0.01, -0.22], ["Se", 2.01, -2.03, -3.23], ["Se", 2.02, 2.03, -3.24], ["Se", -2.09, 2.04, -3.25], ["Se", -2.1, -2.04, -3.24]], "-1": [["Zn", -2.0, 0.01, 1.26], ["Zn", 1.99, 0.01, 1.27], ["Mg", -0.02, 1.88, -1.78], ["Mg", -0.04, -1.89, -1.77], ["Se", -0.02, 3.94, -0.16], ["Se", 0.0, -3.95, -0.15], ["Se", -2.08, -2.06, 2.7], ["Se", 2.08, 2.06, 2.71], ["Se", 2.1, -2.05, 2.71], ["Se", -2.11, 2.06, 2.71], ["Se", -4.12, -0.02, -0.09], ["Se", 4.12, 0.02, -0.05], ["Se", 2.05, -2.06, -3.2], ["Se", 2.07, 2.04, -3.22], ["Se", -2.09, 2.05, -3.24], ["Se", -2.11, -2.07, -3.23]]}}}, "notes": {"on all the methods": ["Charges from +4 to −2 were calculated, in a supercell of 48 atoms whose images lie 10.8 Å apart. There, at one mean-value k-point, away from Γ, VASP relaxed 102 defect structures with PBEsol, and then, with r²SCAN+rVV10, the best at each charge that the defect held. A relaxation stops, often at its first step in the second functional, once it is predicted to gain under 4 meV more in the first or 8 meV in the second (16 after its first step), and that gain is counted. One that runs out of steps may have up to 50 meV left. The size correction (after Kumagai and Oba) uses a static permittivity of 7.8 to 8.1 by axis. Of the structures in PBEsol, 52 began from random distortions, at charges of +4, +3, +2, +1, 0, −1 and −2, and two of these came to no usable end. Where PBEsol left other forms near the best there, the lowest few were relaxed in r²SCAN+rVV10 too. Last, eight in PBEsol began from the best structure of a nearby charge. That stage, with its finds carried to nearby charges, lowered the first supercell's own state by 0.10 eV at +3. After all that, two more structures were supplied, since earlier runs suggested a lower state or a further stable charge. At +4 there was one that this study's own search had found and set aside, since atoms that it pushes outwards end in the far half of the first supercell. At +3 there was one that we had relaxed in PBEsol from a form that this study's own search had set aside. Each was relaxed in r²SCAN+rVV10 in the first supercell and, if it was sound there, in the larger one, which decides. That lowered r²SCAN+rVV10's own state by 0.41 eV at +4 and 0.18 eV at +3. A form that had been set aside was also relaxed in PBEsol at any nearby charges that the defect held, and was supplied there only if it then seemed likely to win. At +4 one Mg that has left its site ends 5.0 Å from the defect's centre in the first supercell. Such a form may be two defects that would part further in a crystal, and the size correction takes its charge as one point, so its energy is less sure than usual.", "No charge more positive than +4 was calculated, though it may reach one, so a level may be missing, and the formation energy too high.", "At a charge of +4 it has moved so far that it is really an interstitial beside a vacancy.", "Only the nearest neighbours are listed, so longer bonds may be left out.", "Every value leaves out spin–orbit coupling, which in r²SCAN+rVV10 narrows the host's gap by 0.12 eV (5%).", "The host was relaxed with its symmetry kept. On a coarser k-mesh that both codes took, VASP's gap with the supercell's PAW files differs from our DFT code's in HSE06 by −0.015 eV (−0.5%), and in DD-RSH-CAM by −0.023 eV (−0.6%).", "DD-RSH-CAM's share of exact exchange comes from the electronic permittivity in r²SCAN, and wasn't made self-consistent. Fitted to the screening in the random-phase approximation on r²SCAN's bands, its inverse range is 1.19 Å⁻¹.", "The search can still miss a lower structure. In 91 settled defects of a random sample, twelve further random starting structures at each charge that they held lowered the least energy at some Fermi level by over 0.1 eV in 11, in r²SCAN's first supercell. The median of those falls was 0.4 eV (17% of the gap), and the largest 1.9 eV. Counting unstable charges too, 27 of 424 states fell by over 0.1 eV. This record's values include no such further random structures.", "At a charge of +3, the stage with random starts replaced the search's earlier state, for a gain of under 0.5 eV. That earlier state didn't go on to any larger supercell or hybrid, where it could be the lower. ", "To scale any error here, 0.1 eV is 3.4% of this crystal's gap in HSE06. The tests and other runs of ours that the methods' notes cite mostly used earlier builds of the programs."], "on r²SCAN+rVV10": ["Aligned by the mean electrostatic potential, HSE06's valence-band top lies 0.35 eV below r²SCAN+rVV10's, and its conduction-band bottom 0.18 eV above r²SCAN+rVV10's, whose gap is 2.42 eV with the supercell's settings. Unless it is said below, a deep level stays put while those edges move, so its depth changes by that edge's shift.", "With r²SCAN+rVV10, VASP also relaxed the states that are stable or nearly so in a larger supercell, of 96 atoms whose images lie 14.2 Å apart, and corrected them likewise. That changed their energies by +0.28 eV at +4, +0.24 eV at +3, −0.03 eV at +2, +0.02 eV at +1, −0.03 eV at 0, +0.04 eV at −1 and −0.05 eV at −2. The results include those changes, while the structures and the relaxation that follows a capture are the first cell's. Any other charge takes the change of the nearest one that was repeated. Counting from the valence-band top, the first cell alone gave (+4/+1) at 0.77 eV; (+1/0) at 0.96 eV; (0/−1) at 1.80 eV.", "The level (+4/+1) takes more than one electron at once (negative U), and there the charge +3 lies 0.17 eV higher and +2 lies 0.03 eV higher.", "At a charge of −1, with one unpaired electron and 64% of the atoms' spin on one Ge, it has 2 Zn at 2.36 Å and 2 Mg at 2.58 Å, where Se had 2 Zn at 2.46 Å and 2 Mg at 2.55 Å. At a charge of 0, with two unpaired electrons and 58% of the atoms' spin on one Ge, it has 2 Zn at 2.42 Å and 2 Mg at 2.73 Å, where Se had 2 Zn at 2.46 Å and 2 Mg at 2.55 Å. At a charge of +1, with three unpaired electrons and 56% of the atoms' spin on one Ge, it has 2 Zn at 2.61 Å and 2 Mg at 2.81 Å, where Se had 2 Zn at 2.46 Å and 2 Mg at 2.55 Å. At a charge of +4, it has 3 Se at 2.59 Å and 1 Mg at 3.04 Å, where Se had 2 Zn at 2.46 Å and 2 Mg at 2.55 Å (of which 1 Mg is now 3.91 Å away and 2 Zn are now 4.21 to 4.28 Å away), and lies 2.0 Å off the site, and one Mg atom has moved 2.5 Å away from the defect's site.", "At a charge of +2 it or the atoms near it can rearrange, but the best such structure that was found misses being stable by 0.03 eV where it comes nearest: it has 2 Zn at 2.36 to 2.75 Å and 2 Se at 2.58 Å, where Se had 2 Zn at 2.46 Å and 2 Mg at 2.55 Å (of which 2 Mg are now 4.00 to 4.25 Å away), and lies 1.7 Å off the site, and one Zn atom has moved 1.3 Å off its site.", "These energies put the crystal 29 meV per atom above its competing phases of other formulas, which is within the functional's error, so it is taken as level with them, which narrows the chemical potentials' range or fixes them.", "At a charge of −1 the defect can capture a hole from the valence-band top, which frees 1.87 eV. The atoms then move, by 4.4 amu^½ Å in mass-weighted distance, and give 0.50 eV to phonons, so the emission peaks at 1.38 eV. Of that relaxation, 0.12 eV is the correction for the cell's size, mostly for the ions' polarisation beyond it. The motion and its forces are only those within the cell. By the forces that set off that motion, the phonons' mean energy is 25 meV, and so the Huang–Rhys factor is 20. That makes the band 0.26 eV wide at half its height in the cold, and 0.39 eV at 300 K. The two states' parabolas cross 0.96 eV up, which is the classical barrier to capture without light. Any error in HSE06's gap passes into these energies. Stiff modes rule the phonons' mean energy, so the Huang–Rhys factor is a lower bound. In our tests of an earlier version of this method in GaN, emission peaks were 0.15 to 0.9 eV too low, or 4 to 26% of its gap.", "The spin isn't settled, since in the first supercell, with one unpaired electron the charge of +1 lies only about 0.10 eV higher than with three; and with no unpaired electrons the charge of 0 lies only about 0.09 eV higher than with two.", "With the Fermi level less than 0.08 eV above the valence-band top its energy is below zero, so it would form until it had pushed the Fermi level back.", "The size correction reaches 2.7 eV in the first supercell, so the energy at a charge of +4 is less sure. HSE06 often makes so wide a gap too narrow, by a few tenths of an eV or, in the widest, by over 2 eV, so levels may lie further from one edge or both than is given, and one just inside the true gap may be missed. The edges' error also passes into the formation energies of charged states, and of those with a shallow or localised carrier.", "The chemical potentials rest on energies at 0 K in r²SCAN+rVV10, by our DFT code, of the elements, the host and any competing phases, each relaxed within its symmetry and searched for lower magnetic states in small cells. Those phases were picked from lists of known and predicted crystals by earlier calculations and learned potentials' estimates, so one may have been missed. Unmeasured cells that seem to be only the host with a little of the guest weren't counted."], "on HSE06": ["Our DFT code then relaxed the perfect cell and eleven of the defect's structures in HSE06, on the same lattice but without dispersion forces. The perfect cell's atoms moved by up to 0.01 Å, which gained 0.00 eV, and the defect's structures were given the same moves beforehand. The valence-band top and the gap of 2.94 eV are HSE06's by our DFT code for the crystal's own cell, whose atoms were relaxed likewise, but on a k-mesh and with its symmetry kept. That hardly changed the gap.", "At each structure's end our DFT code searched for a lower electronic state, with the net spin free. The atoms were held in that search, so it can miss a state that is lower only once they have moved. For the states that count it found none more than 0.03 eV lower.", "Last, this hybrid relaxed the defect straight from each supplied structure. At +4 and +3 that gave the state that counts, whose gain on relaxing is from there.", "With r²SCAN+rVV10, VASP also relaxed the states that are stable or nearly so in a larger supercell, of 96 atoms whose images lie 14.2 Å apart, and corrected them likewise. That changed their energies by +0.28 eV at +4, +0.24 eV at +3, −0.03 eV at +2, +0.02 eV at +1, −0.03 eV at 0, +0.04 eV at −1 and −0.05 eV at −2. HSE06 wasn't run in that cell, and its energies at those charges are given the same changes. Any other charge takes the change of the nearest one that was repeated.", "As the Fermi level rises through the gap, the defect's charge goes from +4 to +2, then +1, then 0, then −1. (+4/+2) lies 0.82 eV above the valence-band top and 2.12 eV below the conduction-band bottom. It takes more than one electron at once (negative U), and there the charge +3 lies 0.15 eV higher. (+2/+1) lies 0.85 eV above the valence-band top and 2.09 eV below the conduction-band bottom. (+1/0) lies 1.03 eV above the valence-band top and 1.92 eV below the conduction-band bottom. (0/−1) lies 1.91 eV above the valence-band top and 1.03 eV below the conduction-band bottom.", "Counting from the valence-band top, the study from r²SCAN+rVV10's energies, in the same gap, has (+4/+1) at 0.68 eV; (+1/0) at 0.92 eV; (0/−1) at 1.87 eV.", "At a charge of −1, with one unpaired electron and 55% of the atoms' spin on one Ge, it has 2 Zn at 2.37 Å and 2 Mg at 2.58 Å, where Se had 2 Zn at 2.47 Å and 2 Mg at 2.55 Å. At a charge of 0, with two unpaired electrons and 53% of the atoms' spin on one Ge, it has 2 Zn at 2.43 Å and 2 Mg at 2.75 Å, where Se had 2 Zn at 2.47 Å and 2 Mg at 2.55 Å. At a charge of +1, with three unpaired electrons and 54% of the atoms' spin on one Ge, it has 2 Zn at 2.66 Å and 2 Mg at 2.83 Å, where Se had 2 Zn at 2.47 Å and 2 Mg at 2.55 Å. At a charge of +2, it has 2 Zn at 2.39 to 2.75 Å and 2 Se at 2.55 Å, where Se had 2 Zn at 2.47 Å and 2 Mg at 2.55 Å (of which 2 Mg are now 4.05 to 4.28 Å away), and lies 1.7 Å off the site, and one Zn atom has moved 1.3 Å off its site. At a charge of +4, it has 3 Se at 2.57 Å and 1 Mg at 3.00 Å, where Se had 2 Zn at 2.47 Å and 2 Mg at 2.55 Å (of which 1 Mg is now 3.96 Å away and 2 Zn are now 4.23 to 4.31 Å away), and lies 2.1 Å off the site, and one Mg atom has moved 2.5 Å away from the defect's site.", "The defect's own relaxation in HSE06 gained 0.02 eV at +4, 0.03 eV at +3, 0.02 eV at +2, 0.02 eV at +1, 0.00 eV at 0, 0.00 eV at −1 and 0.00 eV at −2.", "At a charge of −1 the defect can capture a hole from the valence-band top, which frees 1.91 eV. The atoms then move, by 4.5 amu^½ Å in mass-weighted distance, and give 0.54 eV to phonons, so the emission peaks at 1.37 eV. Of that relaxation, 0.12 eV is the correction for the cell's size, mostly for the ions' polarisation beyond it. The motion and its forces are only those within the cell. By the forces that set off that motion, the phonons' mean energy is 26 meV, and so the Huang–Rhys factor is 21. That makes the band 0.28 eV wide at half its height in the cold, and 0.41 eV at 300 K. The two states' parabolas cross 0.86 eV up, which is the classical barrier to capture without light. Any error in HSE06's gap passes into these energies. Stiff modes rule the phonons' mean energy, so the Huang–Rhys factor is a lower bound. This hybrid's light, as it's calculated here, wasn't checked against measurement.", "The charge +1 is stable by only 0.09 eV, which is within this method's error, so it may not be stable at all. HSE06 often makes so wide a gap too narrow, by a few tenths of an eV or, in the widest, by over 2 eV, so levels may lie further from one edge or both than is given, and one just inside the true gap may be missed."], "on DD-RSH-CAM": ["Our DFT code then relaxed the perfect cell and eleven of the defect's structures in DD-RSH-CAM, on the same lattice but without dispersion forces. The perfect cell's atoms moved by up to 0.02 Å, which gained 0.04 eV, and the defect's structures were given the same moves beforehand. The valence-band top and the gap of 3.75 eV are DD-RSH-CAM's by our DFT code for the crystal's own cell, whose atoms were relaxed likewise, but on a k-mesh and with its symmetry kept. That widened the gap by 0.01 eV. DD-RSH-CAM's share of exact exchange falls from 100% at short range to 19% at long range, which is the inverse of the crystal's electronic permittivity, and is half way between at 0.4 Å.", "At each structure's end our DFT code searched for a lower electronic state, with the net spin free. The atoms were held in that search, so it can miss a state that is lower only once they have moved. For the states that count it found none more than 0.03 eV lower.", "Last, this hybrid relaxed the defect straight from each supplied structure. At +4 and +3 that gave the state that counts, whose gain on relaxing is from there.", "With r²SCAN+rVV10, VASP also relaxed the states that are stable or nearly so in a larger supercell, of 96 atoms whose images lie 14.2 Å apart, and corrected them likewise. That changed their energies by +0.28 eV at +4, +0.24 eV at +3, −0.03 eV at +2, +0.02 eV at +1, −0.03 eV at 0, +0.04 eV at −1 and −0.05 eV at −2. DD-RSH-CAM wasn't run in that cell, and its energies at those charges are given the same changes. Any other charge takes the change of the nearest one that was repeated.", "As the Fermi level rises through the gap, the defect's charge goes from +4 to +1, then 0, then −1, then −2. (+4/+1) lies 1.25 eV above the valence-band top and 2.50 eV below the conduction-band bottom. It takes more than one electron at once (negative U), and there the charge +3 lies 0.12 eV higher and +2 lies 0.04 eV higher. (+1/0) lies 1.50 eV above the valence-band top and 2.25 eV below the conduction-band bottom. (0/−1) lies 2.39 eV above the valence-band top and 1.36 eV below the conduction-band bottom. (−1/−2) lies 3.45 eV above the valence-band top and 0.30 eV below the conduction-band bottom.", "Counting from the valence-band top, the study from r²SCAN+rVV10's energies, in HSE06's gap of 2.9 eV, has (+4/+1) at 0.68 eV; (+1/0) at 0.92 eV; (0/−1) at 1.87 eV. That puts (+4/+1) 2.26 eV, (+1/0) 2.02 eV and (0/−1) 1.07 eV below HSE06's conduction-band bottom.", "At a charge of −2, it has 2 Zn at 2.35 Å and 2 Mg at 2.47 Å, where Se had 2 Zn at 2.47 Å and 2 Mg at 2.54 Å. At a charge of −1, with one unpaired electron and 56% of the atoms' spin on one Ge, it has 2 Zn at 2.39 Å and 2 Mg at 2.59 Å, where Se had 2 Zn at 2.47 Å and 2 Mg at 2.54 Å. At a charge of 0, with two unpaired electrons and 54% of the atoms' spin on one Ge, it has 2 Zn at 2.46 Å and 2 Mg at 2.75 Å, where Se had 2 Zn at 2.47 Å and 2 Mg at 2.54 Å. At a charge of +1, with three unpaired electrons and 55% of the atoms' spin on one Ge, it has 2 Zn at 2.69 Å and 2 Mg at 2.84 Å, where Se had 2 Zn at 2.47 Å and 2 Mg at 2.54 Å. At a charge of +4, it has 3 Se at 2.56 Å and 1 Mg at 3.00 Å, where Se had 2 Zn at 2.47 Å and 2 Mg at 2.54 Å (of which 1 Mg is now 3.96 Å away and 2 Zn are now 4.21 to 4.29 Å away), and lies 2.1 Å off the site, and one Mg atom has moved 2.5 Å away from the defect's site.", "At a charge of +2 it can rearrange, but the best such structure that was found misses being stable by 0.04 eV where it comes nearest: it has 2 Zn at 2.40 to 2.75 Å and 2 Se at 2.54 Å, where Se had 2 Zn at 2.47 Å and 2 Mg at 2.54 Å (of which 2 Mg are now 4.08 to 4.28 Å away), and lies 1.8 Å off the site, and one Zn atom has moved 1.4 Å off its site.", "The defect's own relaxation in DD-RSH-CAM gained 0.04 eV at +4, 0.05 eV at +3, 0.05 eV at +2, 0.04 eV at +1, 0.01 eV at 0, 0.01 eV at −1 and 0.01 eV at −2.", "At a charge of +1 the defect can capture an electron from the conduction-band bottom, which frees 2.25 eV. The atoms then move, by 4.0 amu^½ Å in mass-weighted distance, and give 0.64 eV to phonons, so the emission peaks at 1.61 eV. Of that relaxation, 0.13 eV is the correction for the cell's size, mostly for the ions' polarisation beyond it. The motion and its forces are only those within the cell. By the forces that set off that motion, the phonons' mean energy is 22 meV, and so the Huang–Rhys factor is 29. That makes the band 0.28 eV wide at half its height in the cold, and 0.44 eV at 300 K. The two states' parabolas cross 1.0 eV up, which is the classical barrier to capture without light. Any error in DD-RSH-CAM's gap passes into these energies. Stiff modes rule the phonons' mean energy, so the Huang–Rhys factor is a lower bound. This hybrid's light, as it's calculated here, wasn't checked against measurement."]}, "run_times": ["HSE06 single point, with a search for lower states, in our DFT code, 2 runs (48 atoms): 129 to 304 s each on 8 vCPUs (AMD EPYC).", "HSE06 relaxation, with a search for lower states, in our DFT code, 12 runs (48 atoms): 86 to 444 s each on 8 vCPUs (AMD EPYC, Intel Xeon).", "HSE06 band edges of the host in our DFT code (4 atoms): 5 s on 16 vCPUs (AMD EPYC).", "HSE06 relaxation of the host's own cell in our DFT code (4 atoms): 27 s on 8 vCPUs (Intel Xeon).", "HSE06 band edges of the host in our DFT code (4 atoms): 19 s on 8 vCPUs (Intel Xeon).", "DD-RSH-CAM single point, with a search for lower states, in our DFT code, 2 runs (48 atoms): 221 to 308 s each on 8 vCPUs (AMD EPYC).", "DD-RSH-CAM relaxation, with a search for lower states, in our DFT code, 12 runs (48 atoms): 173 to 862 s each on 8 vCPUs (AMD EPYC, Intel Xeon).", "DD-RSH-CAM band edges of the host in our DFT code (4 atoms): 6 s on 16 vCPUs (AMD EPYC).", "DD-RSH-CAM relaxation of the host's own cell in our DFT code (4 atoms): 16 s on 8 vCPUs (Intel Xeon).", "DD-RSH-CAM band edges of the host in our DFT code (4 atoms): 14 s on 8 vCPUs (Intel Xeon).", "HSE06 single point of a reference in our DFT code, 2 runs (2 to 3 atoms): 16 to 17 s each on 8 vCPUs (AMD EPYC).", "r²SCAN+rVV10 single point, with a search for lower states, in our DFT code, 5 runs (48 atoms): 41 to 162 s each on 8 vCPUs (AMD EPYC, Intel Xeon).", "r²SCAN+rVV10 single point of a reference in our DFT code, 2 runs (2 to 3 atoms): 3 s each on 8 vCPUs (AMD EPYC)."]}